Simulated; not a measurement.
{"formula": "RbSbB2O6", "space_group": "Pmn2_1", "property": "elastic stiffness", "method": {"name": "r²SCAN, from the stresses under small strains with the atoms relaxed, at 0 K", "program": "dft", "known_error": "In our tests of r²SCAN on semiconductors and insulators without moments, the bulk modulus was typically 6% from the measured one (167 crystals), and the shear modulus 4%, mostly too high (57)."}, "notes": ["The values leave out spin–orbit coupling.", "The remaining notes are on the crystal's structure and ground state.", "The gap in r²SCAN is typically 20 to 30% too narrow, by our tests."], "caution": "Some of these results are doubtful; see the notes after them.", "structure": {"cell": {"a": 7.381, "b": 3.837, "c": 9.429}, "sites": [["Rb", "2a", 0, 0.0619, 0], ["Sb", "2a", 0, 0.3762, 0.4045], ["B", "4b", 0.1698, 0.5181, 0.6858], ["O", "2a", 0, 0.5459, 0.7502], ["O", "2a", 0, 0.8769, 0.4064], ["O", "4b", 0.1852, 0.356, 0.2561], ["O", "4b", 0.1928, 0.3862, 0.5527]], "relaxed_in": "r²SCAN", "starting_structure": "a calculated one from the Materials Cloud three-dimensional crystals database, as copied in the data set Massive Atomic Diversity"}, "values": {"bulk_modulus_GPa": null, "shear_modulus_GPa": null, "young_modulus_GPa": null, "poisson_ratio": null, "elastically_stable": null, "elastic_constants_GPa": null, "density_g_per_cm3": 4.04}, "ground_state": {"method": "r²SCAN", "program": "dft", "energy_above_hull_meV_per_atom": 25, "magnetic_order": "none"}, "notes_on_the_results": {"notes": ["A strain of about 1% moves atoms by up to 0.95 Å, and that cell ends about 12 meV per atom below the relaxed crystal. So the crystal is unstable, or only a small barrier keeps it from a lower structure, and there are no reliable elastic constants. Atoms of the site O3, counting that element's sites in the structure's order, move furthest, one of them roughly along [1−1−1], under the strain ε₃ = +1%, ε₆ = −1.5% (x along a and y in the plane of a and b).", "A linear fit to the stresses all the same gives, in GPa, C₁₁ = 175, C₁₂ = 32.5, C₁₃ = 53.8, C₂₂ = 217, C₂₃ = 28.2, C₃₃ = 114, C₄₄ = 17.4, C₅₅ = 72.0, C₆₆ = 13.8 (atoms relaxed under strains of about 1%, x along a and y in the plane of a and b). Hill's mean of those gives a bulk modulus of 79.6 GPa and a shear modulus of 37.3 GPa. These numbers may be far off, and don't count as results.", "That fit includes the lower structure's stress, so its numbers aren't this crystal's.", "The remaining notes are on the crystal's structure and ground state.", "The crystal lies 25 meV per atom above another structure of this formula, a measured one (COD 7224085) in space group Cc."]}, "run_times": {"this_property": ["r²SCAN relaxation in a fixed cell for the elastic constants, 6 runs (20 atoms, 72 k-points): from 19 s (6 steps) to 45 s (11 steps) on 16 vCPUs (AMD EPYC), summing to 2.8 min."]}}